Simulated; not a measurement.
{"formula": "Rb2KAg3P2", "space_group": "R-3m", "property": "Bader charges", "method": {"name": "r²SCAN+rVV10, with Bader's analysis of the density", "program": "our DFT code", "known_error": "In our tests on over 100 crystals, our DFT code's and VASP's mean charges of an element differed by 0.01 e in the median, and by about 0.3 e at most, in perchlorates, where our DFT code's match a calculation with all the electrons."}, "notes": ["A Bader charge is not an oxidation state: in a salt it's usually smaller, and in an alloy it also counts how the atoms share the space.", "Our own script averages the atoms' charges, and gives any maximum of the density on a bond between two like atoms of a non-metal or metalloid to those atoms.", "The remaining notes are on the crystal's structure and ground state.", "The gap in r²SCAN+rVV10 is typically 20 to 30% too narrow, by our tests."], "structure": {"cell": {"a": 6.032, "c": 20.938}, "sites": [["Rb", "6c", 0, 0, 0.4073], ["K", "3a", 0, 0, 0], ["Ag", "9d", 0.5, 0, 0.5], ["P", "6c", 0, 0, 0.249]], "relaxed_in": "r²SCAN+rVV10", "starting_structure": "a calculated one, made by putting other elements into a structure from the Materials Project or the Crystallography Open Database and relaxing it with the learned potential PET-OMat"}, "values": {"mean_charges_e": {"Rb": 0.73, "K": 0.81, "Ag": -0.1, "P": -0.99}, "mean_basin_volumes_Å3": {"Rb": 27.0, "K": 24.6, "Ag": 24.9, "P": 33.3}}, "ground_state": {"method": "r²SCAN+rVV10", "program": "our DFT code", "energy_above_hull_meV_per_atom": 29, "magnetic_order": "none"}, "run_times": {"this_property": ["Our DFT code, r²SCAN+rVV10 single point with Bader charges (8 atoms, 196 k-points): 26 s on 4 vCPUs (Intel Xeon)."]}}